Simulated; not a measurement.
{"formula": "Zr4MnCu", "space_group": "P4/mcc", "property": "relaxed structure and formation energy", "method": {"name": "r²SCAN", "program": "dft", "known_error": "On magnetic metals in our tests, it missed measured formation enthalpies by 0.08 eV per atom and volumes by 2% on average. Its competing phases and elements may have used any of our builds. Put on one zero, their energies agreed within 0.13 meV per atom in nine of ten, but about one magnetic run in fifty ended in another state."}, "notes": ["A learned potential took the relaxation's first steps, and DFT finished it. No distortion of lower symmetry was looked for, except any that an order of spins or orbitals brings, so the crystal may be unstable against one.", "The hull is built from a list of measured and predicted phases of these elements, in the same method. Most of those were relaxed by a learned potential and then loosely by DFT, which in a few left the potential's cell as it was.", "In our tests the cohesive energies of 22 transition metals missed by 0.4 eV per atom on average, and a compound carries its elements' errors in proportion.", "The states at the Fermi level are averaged over about 0.1 eV.", "The formation energy is relative to ω-Zr (lower in r²SCAN than its usual form), antiferromagnetic δ-Mn (lower in r²SCAN than its usual form) and fcc Cu.", "Our list of phases has no other structure of this formula, so none was compared.", "r²SCAN can give a metal moments that are too large, or that the real one lacks, and can choose the wrong order."], "values": {"formation_energy_eV_per_atom": -0.053, "energy_above_hull_meV_per_atom": 53, "cohesive_energy_eV_per_atom": 5.03, "band_gap_eV": 0.0, "states_at_fermi_level_per_eV_per_atom": 1.18, "unenhanced_sommerfeld_coefficient_mJ_per_K2_per_mol_of_atoms": 2.77, "density_g_per_cm3": 6.87, "volume_Å3_per_atom": 19.48, "magnetic_order": "antiferromagnetic", "kind_of_order_is_decided_in_this_method": true, "net_moment_μB_per_formula_unit": 0.0, "dimensions_of_bonding": 3, "is_polar": false, "nearest_neighbours_Å": {"Cu–Cu": 2.58, "Mn–Mn": 2.58, "Zr–Cu": 2.83}, "neighbours": {"Zr": "2 Cu at 2.83 Å, 2 Mn at 2.85 Å and 11 Zr at 3.03 to 3.59 Å", "Mn": "2 Mn at 2.58 Å (180° apart) and 8 Zr at 2.85 Å", "Cu": "2 Cu at 2.58 Å and 8 Zr at 2.83 Å"}, "lowest_mixture_of_other_formulas": [{"formula": "Zr2Cu", "space_group": "I4/mmm", "share_of_atoms": 0.5, "formation_energy_eV_per_atom": -0.128, "structure_is_from": "the Materials Project"}, {"formula": "ZrMn2", "space_group": "P6_3/mmc", "share_of_atoms": 0.25, "formation_energy_eV_per_atom": -0.171, "structure_is_from": "the Materials Project"}, {"formula": "Zr", "share_of_atoms": 0.25}], "energy_above_that_mixture_meV_per_atom": 53}, "structure": {"cell": {"a": 6.725, "c": 5.167}, "sites": [["Zr", "8m", 0.1601, 0.3414, 0], ["Mn", "2a", 0, 0, 0.25], ["Cu", "2c", 0.5, 0.5, 0.25]], "relaxed_in": "r²SCAN", "before_relaxation": {"source": "a calculated one from the Alexandria database", "space_group": "P4/mcc", "cell": {"a": 6.491, "c": 5.497}, "sites": [["Zr", "8m", 0.1572, 0.3247, 0], ["Mn", "2a", 0, 0, 0.25], ["Cu", "2c", 0.5, 0.5, 0.25]]}}, "run_times": {"relaxation_and_ground_state": ["The learned potential PET-OMat, first guess at the structure, which DFT may not use (12 atoms): 10 s on 4 vCPUs (AMD EPYC).", "r²SCAN single point, 18 runs: from 8 s (12 atoms, 180 k-points, light settings) to 1.7 min (24 atoms, 192 k-points, spin-polarised) on 4 vCPUs, summing to 14 min.", "r²SCAN single point, 6 runs (spin-polarised): from 18 s (24 atoms, 90 k-points, light settings) to 41 s (24 atoms, 96 k-points, light settings) on 16 vCPUs, summing to 2.7 min.", "r²SCAN single point (24 atoms, 90 k-points, spin-polarised, light settings): 3 s on one H100 GPU.", "r²SCAN relaxation (12 atoms, 160 k-points, spin-polarised, 7 steps): 22 s on 16 vCPUs (AMD EPYC).", "r²SCAN relaxation, 2 runs (24 atoms, 80 k-points, spin-polarised, 6 steps): 2.1 to 2.6 min each on 4 vCPUs.", "r²SCAN single point with band energies (24 atoms, 192 k-points, bands at 72 k-points, spin-polarised): 94 s on 16 vCPUs (Intel Xeon).", "Together these used 2.5 vCPU-hours and 3 s of an H100."]}}